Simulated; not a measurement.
{"formula": "Ca2SiS4", "space_group": "P2_1", "property": "refractive index and optical absorption", "method": {"name": "r²SCAN by independent particles, moved to HSE06's gap, without excitons, local fields, phonons or spin–orbit coupling", "program": "dft", "known_error": "In our tests on 54 crystals with direct gaps over 1.2 eV, it missed the refractive index measured below the gap by 3% on average, while Abbe numbers were about a quarter too high, and absorption near the edge was often only half the measured."}, "notes": ["The onsets share the error of HSE06's gap. In our tests on 150 semiconductors to which it gave 1 to 4 eV, HSE06 missed the measured gap by 0.3 eV on average, and was up to about 1 eV too narrow in ionic ones.", "Coordinates of k are in the reciprocal axes of the conventional cell.", "The remaining notes are on the crystal's structure and ground state.", "The gap in r²SCAN is typically 20 to 30% too narrow, by our tests."], "caution": "The crystal's structure or ground state is in some doubt; see the notes after the results.", "values": {"refractive_index_at_long_wavelengths": 2.18, "electronic_permittivity": 4.74, "refractive_index_at_589_nm": 2.25, "refractive_index_at_589_nm_by_polarisation": {"along b": 2.23, "along c": 2.26, "perpendicular to the bc plane": 2.27}, "birefringence_at_long_wavelengths": 0.031, "birefringence_at_589_nm": 0.035, "abbe_number": 22, "onset_of_direct_absorption_at_1_per_μm_eV": 4.42, "onset_above_band_gap_eV": 0.47, "onset_of_direct_absorption_at_10_per_μm_eV": 4.89, "direct_absorption_at_589_nm_per_μm": 0, "efficiency_of_an_ideal_solar_cell_0.5_μm_thick_by_direct_absorption_percent": 0.0}, "structure": {"cell": {"a": 6.425, "b": 6.667, "c": 7.676, "beta": 107.52}, "sites": [["Ca", "2a", 0.2179, 0, 0.0505], ["Ca", "2a", 0.2568, 0.0138, 0.5641], ["Si", "2a", 0.2361, 0.4623, 0.8053], ["S", "2a", 0.0077, 0.7348, 0.2619], ["S", "2a", 0.0387, 0.7247, 0.752], ["S", "2a", 0.4153, 0.4205, 0.0821], ["S", "2a", 0.4322, 0.4281, 0.629]], "relaxed_in": "r²SCAN", "starting_structure": "a calculated one from the Open Quantum Materials Database"}, "ground_state": {"method": "r²SCAN", "program": "dft", "energy_above_hull_meV_per_atom": 39, "magnetic_order": "none"}, "notes_on_the_results": {"notes": ["Every transition is moved up by 0.69 eV, which makes the least direct gap 4.06 eV, as in HSE06. The band gap in HSE06 is 3.95 eV, and without phonons nothing is absorbed between the two.", "The transition across r²SCAN's least direct gap, at a point near k = (0.42, 0, 0.03), is weak: its Kane energy 2|p|²/m is 0.08 eV, as a mean over polarisations. The first transition at that point whose mean Kane energy is 1 eV or more lies 1.30 eV higher.", "Direct absorption that is under 1 per μm, but can still matter in a thick piece, begins at the least direct gap of 4.06 eV.", "Some polarisation reaches 1 per μm at 4.31 eV, and at 4.57 eV all of them do, a spread of 0.26 eV. The first polarisation lies at 6° from c and the last nearly perpendicular to the bc plane, 90° apart.", "Up to 11 eV, the mean ε₂, smoothed by 0.1 eV, has peaks of 8.5 at 6.9 eV and 7.7 at 8.6 eV.", "The remaining notes are on the crystal's structure and ground state.", "The crystal lies 39 meV per atom above another structure of this formula, one from the Materials Project in space group Pnma."]}, "run_times": {"this_property": ["HSE06 single point with band energies (14 atoms, 3×3×3 k-mesh, bands at 7 k-points): 19 s on 16 vCPUs (AMD EPYC).", "r²SCAN single point with independent-particle optics (14 atoms, 60 k-points, 127 bands, k·p interpolation between the k-points): 81 s on 4 vCPUs (AMD EPYC).", "r²SCAN single point with independent-particle optics (14 atoms, 60 k-points, 1 k-point for the optics, 47 empty bands): 33 s on 4 vCPUs (AMD EPYC).", "Together these used 13 vCPU-minutes."]}}